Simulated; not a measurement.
{"formula": "La2Pd5", "space_group": "Cccm", "property": "orbital make-up of the electronic states", "method": {"name": "r²SCAN, with Löwdin's projections of the states", "program": "our DFT code", "known_error": "In our tests on 61 crystals, our DFT code and VASP agreed within 0.05 eV on a centre and 1 point on a share nine times in ten, but another choice of orbitals often changes a share by 10 to 60% of itself, and typically moves a centre by 0.1 eV, or by 0.3 for an early metal's d and 0.7 for a metal's p."}, "notes": ["Our DFT code projects the states on free atoms' orbitals, made orthogonal by Löwdin's method, and our own script averages over energy, so counts and shares are approximate.", "A shell's centre is the mean energy of the middle 80% of its filled states, over all its element's atoms, and its marks are the means around their 10% and 90% points. Its count includes its share of the bonds, so a formally empty shell has one too.", "Energies are from the Fermi level, and states are counted down to −12 eV, or −17 for La 5d. A shell may have gaps between its marks, so its centre is a mean and needn't be a level. Weight in a distant band can pull a mark far out, and the centre too.", "Densities of states are of both spins, and are converged to about 5%, except beside narrow peaks and in dips. Those at the Fermi level are averaged over about 0.1 eV, so beside a steep edge they take in its tail.", "The rest of the states lies in shells that aren't named, such as most elements' outer s, or in no orbital, as between the atoms. Most metals' empty p shells aren't projected on, so their neighbours' counts and shares take in part of that weight.", "The d shell of La is wide enough to take in part of the neighbours' states, so its weight in the filled states and at the Fermi level can be too high.", "The f shell of La is empty in the free atom, so its count is mixed in from other states, and its weight in the filled states and at the Fermi level depends much on the projection."], "values": {"filled_shells": {"La 5d": {"electrons_per_atom": 2.0, "centre_eV": -2.82, "lower_mark_eV": -4.6, "upper_mark_eV": -0.5}, "La 4f": {"electrons_per_atom": 0.2, "centre_eV": -2.59, "lower_mark_eV": -4.2, "upper_mark_eV": -0.8}, "Pd 4d": {"electrons_per_atom": 9.3, "centre_eV": -3.03, "lower_mark_eV": -4.4, "upper_mark_eV": -1.6}}, "states_at_the_fermi_level_per_eV_per_atom": 0.31, "mean_states_per_eV_per_atom_in_ranges_from_the_fermi_level": {"−1.5 to 0 eV": 0.55, "−0.3 to 0 eV": 0.3, "0 to 0.3 eV": 0.39, "0 to 1.5 eV": 0.56}, "shares_at_the_fermi_level_percent": {"La 5d": 41, "Pd 4d": 23, "La 4f": 3, "the rest": 33}, "states_at_the_fermi_level_per_eV_per_atom_of_its_element": {"La 5d": 0.45, "La 4f": 0.034, "Pd 4d": 0.1}}, "structure": {"cell": {"a": 7.532, "b": 12.676, "c": 5.877}, "sites": [["La", "8l", 0.2051, 0.3968, 0], ["Pd", "4a", 0, 0, 0.25], ["Pd", "8h", 0, 0.2336, 0.25], ["Pd", "8l", 0.2344, 0.633, 0]], "relaxed_in": "r²SCAN", "starting_structure": "a calculated one from the Alexandria database"}, "ground_state": {"method": "r²SCAN", "program": "our DFT code", "energy_above_hull_meV_per_atom": 77, "magnetic_order": "none"}, "notes_on_the_results": {"notes": ["Within 1.5 eV of the Fermi level the density of states, per eV and atom and averaged over about 0.1 eV, is highest (1.35) at the lower end of that range. Within 1.5 eV of the Fermi level it is lowest (0.29) at −0.65 eV."]}, "run_times": {"this_property": ["Our DFT code, r²SCAN single point with density of states (14 atoms, 6×6×6 k-mesh, 1,100-point k-mesh for the density of states): 64 s on 16 vCPUs (Intel Xeon)."]}}